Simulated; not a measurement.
{"formula": "K2ZnSn2Se6", "space_group": "P4/ncc", "property": "the gap and the moments in a hybrid functional", "method": {"name": "a hybrid functional, starting from the crystal as relaxed in r²SCAN+rVV10", "program": "dft", "settings": {"hybrid": "PBE0"}, "run_in": "PBE0", "as_run": ["The DFT code calculated the crystal as relaxed in r²SCAN+rVV10, with no atom moved, in PBE0, which has 25% exact exchange at every range, with the rest of exchange and correlation from PBE."], "in_general": "Bands and any moments are made self-consistent in the hybrid from the ground state's magnetic order, with atoms held and without spin–orbit coupling. The less a crystal screens, the more exact exchange it needs. In our tests against 125 nonmagnetic solids' measured gaps, HSE06 was mostly nearer where PBE0 gave under 5 eV, which averaged 0.5 too wide. PBE0 was nearer above. Beyond 6.5 eV both fell short. The DFT code gives the levels and the moments, and our own scripts find the band edges among them."}, "notes": ["The DFT code calculated the crystal as relaxed in r²SCAN+rVV10, with no atom moved, in PBE0, which has 25% exact exchange at every range, with the rest of exchange and correlation from PBE."], "structure": {"origin_choice": 2, "cell": {"a": 8.144, "c": 19.582}, "sites": [["K", "4c", 0.25, 0.25, 0.0242], ["K", "4c", 0.25, 0.25, 0.324], ["Zn", "4b", 0.75, 0.25, 0], ["Sn", "8e", 0.75, 0.25, 0.1613], ["Se", "8f", 0.0838, 0.9162, 0.25], ["Se", "16g", 0.0701, 0.5924, 0.0806]], "relaxed_in": "r²SCAN+rVV10", "starting_structure": "a measured one from the Crystallography Open Database"}, "values": {"band_gap_by_PBE0_in_eV": 3.17}, "notes_on_the_results": {"notes": ["Band gap (PBE0): 3.17 eV, indirect, from a point near k = (0.23, 0.23, 0) to Γ. At their nearest, the two edges' k-points lie 0.25 Å⁻¹ apart. The least direct gap is 3.24 eV, at Γ. r²SCAN+rVV10's own gap is 1.88 eV, and its least direct gap is 1.94 eV. Here k is in the reciprocal axes of the conventional cell."]}, "run_times": {"this_calculation": ["PBE0 single point with band energies (44 atoms, 4 k-points, bands at 5 k-points): 5.4 min on 32 vCPUs (AMD EPYC)."]}}